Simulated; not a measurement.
{"formula": "CaSc3Ru2", "space_group": "P4/mmm", "property": "relaxed structure and formation energy", "method": {"name": "r²SCAN", "program": "dft", "known_error": "On alloys and other crystals with few anions or none in our tests, it missed measured formation enthalpies by 0.05 eV per atom and volumes by 1.5% on average. Its competing phases and elements may have used any of our builds. Put on one zero, their energies agreed within 0.13 meV per atom in nine of ten, but about one magnetic run in fifty ended in another state."}, "notes": ["A learned potential took the relaxation's first steps, and DFT finished it. No distortion of lower symmetry was looked for, except any that an order of spins or orbitals brings, so the crystal may be unstable against one.", "The hull is built from a list of measured and predicted phases of these elements, in the same method. Most of those were relaxed by a learned potential and then loosely by DFT, which in a few left the potential's cell as it was.", "In our tests the cohesive energies of 22 transition metals missed by 0.4 eV per atom on average, and a compound carries its elements' errors in proportion.", "The states at the Fermi level are averaged over about 0.1 eV.", "A label such as Sc1 counts that element's sites, in the structure's order.", "The formation energy is relative to fcc Ca, hcp Sc (ferromagnetic in r²SCAN, unlike the real metal; the moments lower that metal by about 40 meV per Sc atom) and hcp Ru.", "Our list of phases has no other structure of this formula, so none was compared."], "values": {"formation_energy_eV_per_atom": -0.408, "energy_above_hull_meV_per_atom": 62, "cohesive_energy_eV_per_atom": 4.87, "band_gap_eV": 0.0, "states_at_fermi_level_per_eV_per_atom": 0.54, "unenhanced_sommerfeld_coefficient_mJ_per_K2_per_mol_of_atoms": 1.28, "density_g_per_cm3": 4.92, "volume_Å3_per_atom": 21.23, "magnetic_order": "none", "dimensions_of_bonding": 3, "is_polar": false, "nearest_neighbours_Å": {"Sc–Ru": 2.7, "Ca–Ca": 3.26}, "neighbours": {"Ca": "4 Ca at 3.26 Å and 8 Sc at 3.72 Å [distorted cuboctahedron]", "Sc1": "8 Ru at 2.84 Å and 6 Sc (2 at 3.06 and 4 at 3.26 Å)", "Sc2": "4 Ru at 2.70 Å, 5 Sc (1 at 3.06 and 4 at 3.26 Å) and 4 Ca at 3.72 Å", "Ru": "8 Sc (4 at 2.70 and 4 at 2.84 Å) [cube]"}, "shortest_distances_of_other_pairs_Å": {"Ru–Ru": 3.26}, "lowest_mixture_of_other_formulas": [{"formula": "Sc3Ru2", "space_group": "I4/mmm", "share_of_atoms": 0.833, "formation_energy_eV_per_atom": -0.564, "structure_is_by_analogy": true}, {"formula": "Ca", "share_of_atoms": 0.167}], "energy_above_that_mixture_meV_per_atom": 62}, "structure": {"cell": {"a": 3.263, "c": 11.961}, "sites": [["Ca", "1a", 0, 0, 0], ["Sc", "1d", 0.5, 0.5, 0.5], ["Sc", "2h", 0.5, 0.5, 0.2445], ["Ru", "2g", 0, 0, 0.3623]], "relaxed_in": "r²SCAN", "before_relaxation": {"source": "a guess, made by putting other elements into another crystal's structure, and relaxing or resizing it with learned potentials", "space_group": "P4/mmm", "cell": {"a": 3.279, "c": 11.926}, "sites": [["Ca", "1a", 0, 0, 0], ["Sc", "1d", 0.5, 0.5, 0.5], ["Sc", "2h", 0.5, 0.5, 0.2435], ["Ru", "2g", 0, 0, 0.3615]]}}, "notes_on_the_results": {"notes": ["The relaxed crystal is itself among the listed phases, one built by analogy with a form of Sc₃MgRu₂.", "No lower state came from starting with parallel spins."]}, "run_times": {"relaxation_and_ground_state": ["The learned potential PET-MAD, first guess at the structure, which DFT may not use (6 atoms): 14 s on 4 vCPUs (AMD EPYC).", "r²SCAN single point, 5 runs (6 atoms): from 7 s (64 k-points, spin-polarised) to 14 s (726 k-points) on 4 vCPUs (AMD EPYC), summing to 53 s.", "r²SCAN relaxation (6 atoms, 288 k-points, 4 steps): 13 s on 4 vCPUs (AMD EPYC).", "r²SCAN relaxation (6 atoms, 726 k-points, 4 steps): 9 s on 16 vCPUs (AMD EPYC).", "r²SCAN single point with band energies (6 atoms, 392 k-points, bands at 164 k-points): 17 s on 4 vCPUs (AMD EPYC).", "Together these used 8.9 vCPU-minutes."]}}